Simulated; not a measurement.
{"formula": "MgNiFeO(PO4)2", "space_group": "Pnma", "property": "relaxed structure and formation energy", "method": {"name": "r²SCAN+U (U = 2.4 eV on Ni and 2.5 eV on Fe)", "program": "dft", "known_error": "On oxides and halides with a U in our tests, it missed measured formation enthalpies by 0.03 eV per atom and volumes by 1% on average. Its competing phases and elements may have used any of our builds. Put on one zero, their energies agreed within 0.13 meV per atom in nine of ten, but about one magnetic run in fifty ended in another state."}, "notes": ["The hull is built from a list of measured and predicted phases of these elements, in the same method. Most of those were relaxed by a learned potential and then loosely by DFT, which in a few left the potential's cell as it was.", "The energies of the metals with a U, and of O₂, F₂ and Cl₂, each have a shift that is fitted to measured formation enthalpies.", "A label such as P1 counts that element's sites, in the structure's order.", "The formation energy is relative to hcp Mg, Ni's fitted energy, Fe's fitted energy, black P (measured enthalpies usually start from red P or else from white P, which lies higher) and O₂'s fitted energy.", "Its gap is called direct or indirect in the zone of the magnetic cell, which is twice as large as the crystal's primitive cell and folds its bands.", "In our tests on oxides, the gap in r²SCAN with a U missed measured ones by 0.5 eV on average, and was about as often too wide as too narrow.", "r²SCAN+U can choose the wrong magnetic order, or give one to a crystal that really has none."], "caution": "Some of these results are doubtful; see the notes after them.", "values": {"formation_energy_eV_per_atom": -2.182, "energy_above_hull_meV_per_atom": 89, "band_gap_eV": 0.52, "gap_is_direct": true, "least_direct_gap_eV": 0.52, "density_g_per_cm3": 3.71, "volume_Å3_per_atom": 11.02, "magnetic_order": "antiferromagnetic", "kind_of_order_is_decided_in_this_method": true, "net_moment_μB_per_formula_unit": 0.0, "dimensions_of_bonding": 3, "is_polar": false, "nearest_neighbours_Å": {"P–O": 1.5, "Fe–O": 1.88, "Ni–O": 1.94, "Mg–O": 2.07}, "neighbours": {"Mg": "6 O (5 at 2.07 to 2.25 and 1 at 2.66 Å) [1 more O at 2.76 Å]", "Ni": "6 O (2 at 1.94, 2 at 2.00 and 2 at 2.05 Å) [NiO₆ octahedron, angles 74 to 106°]", "Fe": "6 O at 1.88 to 2.09 Å [FeO₆ octahedron, uneven bonds, angles 72 to 111°]", "P1 and P2": "4 O at 1.50 to 1.55 Å", "O1": "1 P at 1.50 Å and 1 Fe at 1.90 Å (P–O–Fe 163°)", "O2": "1 Fe at 1.88 Å and 2 Ni at 1.94 Å", "O3": "1 P at 1.55 Å, 1 Fe at 2.07 Å (P–O–Fe 92°) and 1 Mg at 2.66 Å", "O4 and O7": "1 P at 1.53 to 1.55 Å, 1 Mg at 2.07 to 2.25 Å and 1 Fe at 1.96 to 2.09 Å", "O5": "1 P at 1.53 Å and 2 Ni at 2.00 Å", "O6": "1 P at 1.54 Å, 1 Ni at 2.05 Å and 1 Mg at 2.16 Å"}, "shortest_distances_of_other_pairs_Å": {"Mg–P": 2.9, "Ni–Ni": 3.1, "Ni–Fe": 3.41, "Mg–Fe": 3.44, "Mg–Ni": 3.48}, "lowest_mixture_of_other_formulas": [{"formula": "NiFeO(PO4)", "space_group": "Pnma", "share_of_atoms": 0.571, "formation_energy_eV_per_atom": -2.005, "structure_is_from": "the Materials Project"}, {"formula": "Mg2P2O7", "space_group": "P2_1/c", "share_of_atoms": 0.393, "formation_energy_eV_per_atom": -2.866, "structure_is_from": "the Materials Project"}, {"formula": "O2", "share_of_atoms": 0.036}], "energy_above_that_mixture_meV_per_atom": 89}, "structure": {"cell": {"a": 13.94, "b": 6.208, "c": 7.129}, "sites": [["Mg", "4c", 0.2193, 0.25, 0.0857], ["Ni", "4a", 0, 0, 0], ["Fe", "4c", 0.1199, 0.25, 0.6438], ["P", "4c", 0.3082, 0.25, 0.6193], ["P", "4c", 0.426, 0.25, 0.1374], ["O", "4c", 0.0008, 0.25, 0.514], ["O", "4c", 0.0537, 0.25, 0.8741], ["O", "4c", 0.2337, 0.25, 0.458], ["O", "4c", 0.2463, 0.25, 0.8006], ["O", "4c", 0.4748, 0.25, 0.3304], ["O", "8d", 0.1337, 0.5381, 0.114], ["O", "8d", 0.1443, 0.5609, 0.6242]], "relaxed_in": "r²SCAN+U (U = 2.4 eV on Ni and 2.5 eV on Fe)", "before_relaxation": {"source": "a calculated one from the Materials Project", "space_group": "Pnma", "cell": {"a": 14.202, "b": 6.284, "c": 7.247}, "sites": [["Mg", "4c", 0.224, 0.25, 0.091], ["Ni", "4a", 0, 0, 0], ["Fe", "4c", 0.1178, 0.25, 0.6455], ["P", "4c", 0.3037, 0.25, 0.6186], ["P", "4c", 0.4299, 0.25, 0.1424], ["O", "4c", 0.0037, 0.25, 0.5068], ["O", "4c", 0.0491, 0.25, 0.8665], ["O", "4c", 0.2274, 0.25, 0.4625], ["O", "4c", 0.2427, 0.25, 0.8001], ["O", "4c", 0.4782, 0.25, 0.3334], ["O", "8d", 0.1383, 0.539, 0.1103], ["O", "8d", 0.1404, 0.5626, 0.6281]]}}, "notes_on_the_results": {"notes": ["DFT reaches this structure both by itself and after a learned potential has taken the relaxation's first steps. No distortion of lower symmetry was looked for, except any that an order of spins or orbitals brings, so the crystal may be unstable against one.", "Through its 6 O, Mg shares an edge with 1 P, and corners with 2 Ni, 4 Fe and 4 P. Through its 6 O, Ni shares edges with 2 Ni, and corners with 2 Mg, 2 Fe and 4 P. Through its 6 O, Fe shares an edge with 1 P, and corners with 4 Mg, 2 Ni and 3 P. Through its 4 O, P1 shares an edge with 1 Fe, and corners with 4 Mg and 2 Ni. Through its 4 O, P2 shares an edge with 1 Mg, and corners with 2 Ni and 3 Fe.", "No other structure of this formula was found to lie lower.", "Occupations of the d shells' natural orbitals, out of 1 for each spin, with U = 2.5 eV on Fe and 2.4 eV on Ni: Ni, majority 1.00 × 3, 0.99, 0.78 and minority 1.00 × 2, 0.99, 0.22, 0.16; Fe, majority 1.00 × 2, 0.99 × 2, 0.93 and minority 0.28, 0.23, 0.12, 0.10, 0.09.", "The electrons with a U may settle in several states, and this is the lowest that a search found in this cell."]}, "run_times": {"relaxation_and_ground_state": ["The learned potential PET-OMat, first guess at the structure, which DFT may not use (56 atoms): 17 s on 4 vCPUs (AMD EPYC).", "r²SCAN+U single point, 46 runs (spin-polarised): from 15 s (56 atoms, 18 k-points) to 3.6 min (112 atoms, 32 k-points) on 16 vCPUs, summing to 38 min.", "r²SCAN+U search for the lowest filling of the orbitals, 2 runs (56 atoms, 4 k-points, spin-polarised, light settings): 7.0 to 9.8 min each on 4 vCPUs (Intel Xeon).", "r²SCAN+U search for the lowest filling of the orbitals (112 atoms, 4 k-points, spin-polarised, light settings): 2.5 min on 16 vCPUs (Intel Xeon).", "r²SCAN+U relaxation, 4 runs (56 atoms, spin-polarised): from 2.0 min (36 k-points, 9 steps) to 5.1 min (36 k-points, 11 steps) on 16 vCPUs, summing to 14 min.", "r²SCAN+U single point (56 atoms, 24 k-points, light settings): 41 s on 16 vCPUs (Intel Xeon).", "r²SCAN+U single point with band energies, 3 runs (112 atoms, 32 k-points, spin-polarised): from 8.6 min (bands at 10 k-points) to 16 min (bands at 56 k-points) on 16 vCPUs (Intel Xeon), summing to 34 min.", "Together these used 25 vCPU-hours."]}}